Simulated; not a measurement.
{"formula": "TiCo", "space_group": "Pm-3m", "property": "vacancy", "of": {"defect": "Co vacancy", "charge": 0}, "method": {"name": "r²SCAN supercell, relaxed in a fixed cell", "program": "dft", "known_error": "In 25 pure metals the vacancy's energy was 0.3 eV from the measured one on average and up to 1.1 eV off; no alloy or metallic compound was checked, and of magnetic compounds only two oxides, whose O vacancies were 0.3 and 0.9 eV too high."}, "notes": ["It is in a ferromagnetic supercell of 64 atoms that repeats every 10.4 Å.", "In the compound the chemical potential of Co is at most its element's, and wherever it is lower, the vacancy costs less by as much.", "The remaining notes are on the crystal's structure and ground state.", "r²SCAN can give a metal moments that are too large, or that the real one lacks, and can choose the wrong order."], "structure": {"cell": {"a": 2.988}, "sites": [["Ti", "1a", 0, 0, 0], ["Co", "1b", 0.5, 0.5, 0.5]], "relaxed_in": "r²SCAN", "starting_structure": "a calculated one from the Materials Project"}, "values": {"formation_energy_with_its_atom_put_in_its_element_eV": 1.98, "the_same_with_no_atom_moved_eV": 2.2, "element_as": "ferromagnetic fcc Co (space group Fm-3m, lower in r²SCAN than its usual form)", "change_of_net_moment_muB": -3.2}, "ground_state": {"method": "r²SCAN", "program": "dft", "energy_above_hull_meV_per_atom": 0, "magnetic_order": "ferromagnetic"}, "notes_on_the_results": {"notes": ["Relaxing moves the nearest atoms: 8 Ti by 0.07 Å inwards on average; 6 Co by 0.04 Å outwards on average.", "A learned potential (PET-OMat) gave DFT its first guess, and found no other low minimum by pushing the atoms around this vacancy."]}, "run_times": {"this_property": ["The learned potential PET-OMat, relaxations of a supercell with a vacancy (63 atoms, 1 defect position): 21 s on 16 vCPUs (Intel Xeon).", "r²SCAN relaxation in a fixed cell, 2 runs (3×3×3 k-mesh, spin-polarised): 2.4 min (64 atoms, 3 steps) and 2.5 min (63 atoms, 4 steps) on 16 vCPUs (AMD EPYC).", "r²SCAN single point, 2 runs (2 atoms, spin-polarised): 4 s (864 k-points) and 14 s (6,912 k-points) on 4 vCPUs.", "r²SCAN single point, 2 runs (63 atoms, spin-polarised): 71 s (3×3×3 k-mesh) and 9.5 min (6×6×6 k-mesh) on 16 vCPUs.", "Together these used 4.3 vCPU-hours.", "Its runs, timed or not, include those on the perfect crystal, but not any shared ones behind its element's energy."]}}